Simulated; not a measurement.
{"formula": "BeBr2", "space_group": "Ibam", "property": "band gap's change with temperature", "method": {"name": "the non-adiabatic theory of Allen, Heine and Cardona, with r²SCAN's electrons and harmonic phonons from displaced atoms in a supercell", "program": "VASP 6.6.1, with our DFT code for the Born charges and the electronic permittivity; UPET 0.3.1 for the learned potentials; phonopy 4.13.0 to test the phonons; and our own scripts for the force constants, the longest polar waves and Fröhlich's estimate", "known_error": "In our tests on tetrahedral group IV, III–V and II–VI semiconductors, 12 slopes near 300 K were typically 12% off measurement, mostly too gentle, and 15 zero-point shifts 40% off (most against the values in Miglio et al., arXiv:2011.12765), mostly too large in size, but other crystals may err far more: in LiH the method missed nearly all of the gap's measured fall from 0 to 300 K."}, "notes": ["Each shift, and each change of the cell, is from the static crystal, whose atoms are at rest. A band edge's shift is positive upward in energy. The edges' wave vectors are the ground state's, and a real or warm crystal may order its valleys otherwise. Excitons, spin–orbit coupling and the phonons' anharmonicity are left out.", "Any expansion would have been doubtful here, as the learned potential that gives it has no dispersion, which layers, chains and molecules need.", "The phonons were calculated in one supercell, of 48 atoms and with one wave vector for its electrons, and interpolated to a mesh of 16×16×16, with a correction for longer polar waves.", "A broadening of the levels by 20 meV leaves the polar phonons' part of the slope unsure by about 20%, and usually too steep.", "The vibrations are calculated without rVV10, in the cell that was relaxed with it.", "Fröhlich's binding, αħω, is what the field of the polar phonons alone would give a carrier at its band edge, and is only for comparison. Its mass is the square of the mean of √m over directions and over the edge's bands, a polar phonon's energy from the edge.", "A band edge's k is in the reciprocal vectors of the cell that is given.", "The remaining notes are on the crystal's structure and ground state.", "The gap of a halide in r²SCAN+rVV10 is typically 25 to 35% too narrow, by our tests."], "caution": "Some of these results are doubtful; see the notes after them.", "values": {"slope_at_300_K_meV_per_K": null, "zero_point_shift_meV": null, "shift_at_300_K_meV": null, "change_from_0_to_300_K_meV": null, "band_gap_at_300_K_in_r²SCAN+rVV10_eV": null, "by_vibrations_at_a_fixed_lattice": {"slope_at_300_K_meV_per_K": -0.51, "zero_point_shift_meV": -253, "shift_at_300_K_meV": -340}, "valence_edge_at_a_fixed_lattice": {"at": "a point near k = (0.53, 0, 0)", "slope_at_300_K_meV_per_K": 0.38, "zero_point_shift_meV": 156, "shift_at_300_K_meV": 231}, "conduction_edge_at_a_fixed_lattice": {"at": "Γ", "slope_at_300_K_meV_per_K": -0.12, "zero_point_shift_meV": -98, "shift_at_300_K_meV": -108}, "frohlich_coupling": {"hole": 2.1, "electron": 0.85}, "frohlich_binding_meV": {"hole": 137, "electron": 56}, "frohlich_mass_m_e": {"hole": 3.6, "electron": 0.55}, "mean_electronic_permittivity": 3.0, "mean_static_permittivity": 4.0, "mean_polar_phonon_meV": 66, "mean_phonon_meV": 28, "rms_displacement_along_one_axis_pm": {"Be": {"0 K": 7.5, "300 K": 16.7}, "Br": {"0 K": 5.4, "300 K": 17.7}}}, "structure": {"cell": {"a": 5.492, "b": 10.362, "c": 5.52}, "sites": [["Be", "4a", 0, 0, 0.25], ["Br", "8j", 0.2185, 0.1162, 0]], "relaxed_in": "r²SCAN+rVV10", "starting_structure": "a measured one from the Crystallography Open Database"}, "ground_state": {"method": "r²SCAN+rVV10", "program": "our DFT code", "energy_above_hull_meV_per_atom": 0, "band_gap_eV": 5.84, "magnetic_order": "none"}, "notes_on_the_results": {"notes": ["The thermal expansion is left out, since in the learned potential PET-OMAD, which relaxes the structure in place of DFT, some modes change so steeply with strain that the approximation fails by 300 K, as it does near a soft mode or in a very anharmonic crystal.", "Taken at face value it gives a mean linear coefficient of 136 × 10⁻⁶/K.", "Without the expansion there are no totals, and the values at a fixed lattice aren't those of a real crystal.", "Halving that mesh moves the shifts at 0 and 300 K by 3 and 2 meV, and the slope by 0.01 meV/K.", "A few long sound waves come out imaginary or next to zero from the interpolation, and the imaginary ones are left out.", "In VASP's runs for the vibrations, the gap between the wave vectors of the ground state's edges is 5.92 eV before any shift.", "The modes that slide, turn and bend the chains are therefore rough, and so is the slope, which they feed.", "The remaining notes are on the crystal's structure and ground state.", "Learned potentials relaxed some other structures of this formula and put them higher, and DFT didn't calculate them, so one may still be lower."]}, "run_times": {"this_property": ["Our DFT code, r²SCAN single point (6 atoms, 72 k-points): 5 s on 4 vCPUs (AMD EPYC).", "Our DFT code, r²SCAN DFPT permittivity and Born charges with their ground state (6 atoms, 72 k-points, further k-points of its own for the field's response): 9 s on 4 vCPUs (AMD EPYC).", "The learned potential PET-OMAD, relaxation, and quasi-harmonic phonons in supercells (6-atom unit cell): 2.2 min on 4 vCPUs (AMD EPYC).", "Our DFT code, r²SCAN+rVV10 single point with band energies, 5 runs (6 atoms, 72 k-points): from 5 s (bands at 10 k-points) to 6 s (bands at 4 k-points) on 4 vCPUs (AMD EPYC), summing to 29 s."]}}